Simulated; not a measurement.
{"formula": "CsRb2RuCl6", "space_group": "R-3m", "property": "magnetic ordering temperature, exchange couplings and magnons", "method": {"name": "r²SCAN+rVV10 fit to collinear orders' energies, with a classical Monte Carlo", "program": "The DFT code and UppASD 6.0.2", "known_error": "On insulators in our tests, it came within a quarter of the measured ordering temperature for 8 of 17, and was mostly too high."}, "notes": ["These values belong to the calculated collinear order, which may well not be the real one, and another order would have others.", "The couplings are from the energies of collinear orders, with the relaxed crystal held. 9 runs were made, in cells of up to 40 atoms. The k-meshes have 16 to 32 points. The order's distortion, which is averaged out of the structure, is left out of these runs too. It lowers the calculated order, so the model can understate that order's stability and its ordering temperature.", "The Curie–Weiss temperature is much rougher than an ordering temperature, and can have the wrong sign where couplings compete.", "With the same couplings, quantum spins S would have mean-field and Curie–Weiss temperatures (S + 1)/S times as large as these classical ones.", "An element's sites are numbered as they come in the structure.", "The remaining notes are on the crystal's structure and ground state.", "Without a U, the gap in r²SCAN+rVV10 of a compound with moments on an open d shell can be several times too narrow.", "r²SCAN+rVV10 can choose the wrong magnetic order, or give one to a crystal that really has none."], "caution": "Some of these results are doubtful; see the notes after them.", "structure": {"cell": {"a": 7.03, "c": 48.883}, "sites": [["Cs", "6c", 0, 0, 0.085], ["Rb", "6c", 0, 0, 0.1887], ["Rb", "6c", 0, 0, 0.3556], ["Ru", "3a", 0, 0, 0], ["Ru", "3b", 0, 0, 0.5], ["Cl", "18h", 0.1578, 0.8422, 0.5285], ["Cl", "18h", 0.1592, 0.8408, 0.9716]], "relaxed_in": "r²SCAN+rVV10", "starting_structure": "a calculated one from the Alexandria database"}, "values": {"curie_temperature_K": null}, "ground_state": {"method": "r²SCAN+rVV10", "program": "dft", "energy_above_hull_meV_per_atom": 63, "magnetic_order": "ferromagnetic", "kind_of_order_is_decided_in_this_method": false}, "notes_on_the_results": {"notes": ["Those differ slightly, which adds to the error of any difference between the runs, and can by itself fail a check.", "The fit is too poor for any of the figures below to be given as a value. Such a misfit comes from couplings of more than two spins, from orbitals that are filled differently in different orders, or from longer couplings than could be fitted.", "They are fitted to E = −Σ J e·e over pairs of unit vectors, so a positive J favours parallel spins. There are 3 couplings, out to 9.1 Å, which take in those of longer bonds. Of the couplings, 2 are too small to tell from none, and taken as none. The fit misses the energies by 17 meV per spin, where those energies span 82 meV per spin. The spins are Ru1 1.0 and Ru2 1.0 μB, by the orders' net moments.", "The chief couplings in meV, each with the first atom's number of such neighbours: Ru1–Ru2 −7.72 (6 at 9.10 Å).", "All of one atom's couplings add up to: Ru1 −46.3, Ru2 −46.3 meV.", "Cooled in UppASD, the model ends in another collinear order, 46 meV per spin below this order. In that state the Ru1–Ru2 pairs at 9.10 Å that are parallel in this order have a mean cosine of −1.00.", "In a classical Monte Carlo (UppASD) the cooled state orders at 130 K, against 179 K in mean field. That state isn't the collinear order that was calculated. The order's stiffness depends on distant couplings, which stand in for all longer ones, so the Monte Carlo's figure is rough. The Curie–Weiss temperature is −179 K for these classical spins.", "The remaining notes are on the crystal's structure and ground state.", "The magnetic order is undecided, since the lowest states are too close to rank with confidence. The spins lie 7.0 Å or more apart and hardly couple, so they would be paramagnetic at all but the lowest temperatures.", "A distortion to a lower symmetry shifts atoms by up to 0.01 Å, which is averaged out in the structure that is given.", "The ground state leaves out spin–orbit coupling, which is strong on Ru, and can change or remove the moments, and with them the order and any gap."]}, "run_times": {"this_property": ["r²SCAN+rVV10 single point, 7 runs (40 atoms, spin-polarised): from 41 s (16 k-points) to 72 s (18 k-points) on 16 vCPUs (Intel Xeon), summing to 6.8 min.", "r²SCAN+rVV10 single point, 2 runs (20 atoms, 32 k-points, spin-polarised): 77 to 82 s each on 16 vCPUs (Intel Xeon).", "UppASD, classical Heisenberg Monte Carlo temperature scan with the model's ground state (2 spins and 6 couplings per cell, supercells of some thousands of spins): 29 s on 16 vCPUs (AMD EPYC).", "Together these used 2.6 vCPU-hours."]}}